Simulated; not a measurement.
{"formula": "NaTiO2", "space_group": "C2/m", "property": "a calculation that gave no result", "of": {"calculation": "magnetocrystalline anisotropy", "settings": {"functional": "r2SCAN", "self-consistent": false}}, "method": {"name": "magnetocrystalline anisotropy, for the crystal as relaxed in r²SCAN+U (U = 1.4 eV on Ti)", "program": "dft"}, "notes": ["The remaining notes are on the crystal's structure and ground state.", "r²SCAN+U can choose the wrong magnetic order, or give one to a crystal that really has none.", "A U can give moments to a compound with one d electron that really has none, as it does the metal SrVO₃, and VO₂, whose ions really pair.", "With a U, an order of the d orbitals can distort a crystal far more than it really does."], "structure": {"cell": {"a": 5.327, "b": 3.124, "c": 5.58, "beta": 107.94}, "sites": [["Na", "2a", 0, 0, 0], ["Ti", "2d", 0, 0.5, 0.5], ["O", "4i", 0.2399, 0, 0.7001]], "relaxed_in": "r²SCAN+U (U = 1.4 eV on Ti)", "starting_structure": "a calculated one from the Materials Project"}, "ground_state": {"method": "r²SCAN+U", "program": "dft", "energy_above_hull_meV_per_atom": 0, "magnetic_order": "antiferromagnetic"}, "notes_on_the_results": {"notes": ["The anisotropy is not settled, since second variation couldn't be solved, and self-consistent runs alone aren't made for an order of so low a symmetry. The finest k-mesh has 100 points, with a smearing of 0.05 eV.", "The remaining notes are on the crystal's structure and ground state.", "The crystal's structure is within 0.1 Å of space group R-3m.", "The crystal's relaxation began in space group R-3m with 4 atoms in the primitive cell, and didn't keep that symmetry."]}, "run_times": {"this_calculation": ["r²SCAN single point with force-theorem magnetic anisotropy, stopped by an error (16 atoms, 60 k-points, spin-polarised): 17 s on 16 vCPUs (AMD EPYC).", "r²SCAN single point (16 atoms, 60 k-points, spin-polarised): 18 s on 4 vCPUs (AMD EPYC).", "r²SCAN single point (16 atoms, 100 k-points, spin-polarised): 11 s on 16 vCPUs (AMD EPYC).", "pymatgen, Ewald sums of magnetic dipoles: 1 s on 4 vCPUs (AMD EPYC).", "Together these used 8.7 vCPU-minutes."]}}